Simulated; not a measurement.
{"formula": "W5CrIr6", "space_group": "Immm", "property": "relaxed structure and formation energy", "method": {"name": "r²SCAN", "program": "dft", "known_error": "On magnetic metals in our tests, it missed measured formation enthalpies by 0.08 eV per atom and volumes by 2% on average. Its competing phases and elements may have used any of our builds. Put on one zero, their energies agreed within 0.13 meV per atom in nine of ten, but about one magnetic run in fifty ended in another state."}, "notes": ["A learned potential took the relaxation's first steps, and DFT finished it. No distortion of lower symmetry was looked for, except any that an order of spins or orbitals brings, so the crystal may be unstable against one.", "The values with spin–orbit coupling rest on a further run, with no atom moved and the spins started along c. All the others leave it out.", "The hull is built from a list of measured and predicted phases of these elements, in the same method. Most of those were relaxed by a learned potential and then loosely by DFT, which in a few left the potential's cell as it was.", "In our tests the cohesive energies of 22 transition metals missed by 0.4 eV per atom on average, and a compound carries its elements' errors in proportion.", "The states at the Fermi level are averaged over about 0.1 eV.", "A label such as W1 counts that element's sites, in the structure's order.", "The formation energy is relative to bcc W, antiferromagnetic bcc Cr and fcc Ir.", "Our list of phases has no other structure of this formula, so none was compared.", "r²SCAN puts the magnetic metals Cr, Fe and Co too low in energy beside many of their compounds, so one that has been made can seem unstable, most of all where that element is among its competing phases. In our tests, the formation energies of CoSb, Co₂P, Zr₂Co, HfCo₂, FeGe, FeSi and Cr₃Si lay about 0.1 to 0.2 eV per atom above measured ones, but those of Pt's alloys with Cr or Fe (CrPt₃, FePt, FePt₃ and Fe₃Pt) lay about as far below.", "r²SCAN can give a metal moments that are too large, or that the real one lacks, and can choose the wrong order."], "values": {"formation_energy_eV_per_atom": -0.26, "energy_above_hull_meV_per_atom": 32, "cohesive_energy_eV_per_atom": 7.43, "band_gap_eV": 0.0, "states_at_fermi_level_per_eV_per_atom": 0.44, "unenhanced_sommerfeld_coefficient_mJ_per_K2_per_mol_of_atoms": 1.04, "density_g_per_cm3": 20.05, "volume_Å3_per_atom": 14.66, "magnetic_order": "antiferromagnetic", "kind_of_order_is_decided_in_this_method": true, "net_moment_μB_per_formula_unit": 0.0, "formation_energy_with_spin_orbit_eV_per_atom": -0.254, "band_gap_with_spin_orbit_eV": 0.0, "states_at_fermi_level_with_spin_orbit_per_eV_per_atom": 0.47, "dimensions_of_bonding": 3, "is_polar": false, "nearest_neighbours_Å": {"Cr–Ir": 2.73, "W–Ir": 2.73}, "neighbours": {"W1": "8 Ir (4 at 2.75 and 4 at 2.76 Å) and 4 W at 2.76 Å [cuboctahedron]", "W2": "8 Ir (2 at 2.73, 4 at 2.74 and 2 at 2.76 Å), 2 W at 2.75 Å and 2 Cr at 2.75 Å [cuboctahedron]", "W3": "8 Ir (2 at 2.73, 4 at 2.75 and 2 at 2.76 Å) and 4 W (2 at 2.75 and 2 at 2.76 Å) [cuboctahedron]", "Cr": "8 Ir at 2.73 Å and 4 W at 2.75 Å [cuboctahedron]", "Ir1": "6 W (2 at 2.73 and 4 at 2.76 Å), 2 Cr at 2.73 Å and 4 Ir at 2.75 Å [cuboctahedron]", "Ir2": "1 Cr at 2.73 Å, 7 W at 2.73 to 2.76 Å and 4 Ir (2 at 2.75 and 2 at 2.76 Å) [cuboctahedron]"}, "shortest_distances_of_other_pairs_Å": {"Cr–Cr": 3.9}, "lowest_mixture_of_other_formulas": [{"formula": "WIr", "space_group": "Pmma", "share_of_atoms": 0.833, "formation_energy_eV_per_atom": -0.301, "structure_is_from": "the Materials Project"}, {"formula": "CrIr", "space_group": "Pmma", "share_of_atoms": 0.167, "formation_energy_eV_per_atom": -0.249, "structure_is_by_analogy": true}], "energy_above_that_mixture_meV_per_atom": 32}, "structure": {"cell": {"a": 3.898, "b": 7.741, "c": 11.661}, "sites": [["W", "2a", 0, 0, 0], ["W", "4i", 0, 0, 0.3336], ["W", "4j", 0.5, 0, 0.1674], ["Cr", "2d", 0.5, 0, 0.5], ["Ir", "4h", 0, 0.2474, 0.5], ["Ir", "8l", 0, 0.2512, 0.1661]], "relaxed_in": "r²SCAN", "before_relaxation": {"source": "a calculated one from the Alexandria database", "space_group": "Immm", "cell": {"a": 3.898, "b": 7.819, "c": 11.726}, "sites": [["W", "2a", 0, 0, 0], ["W", "4i", 0, 0, 0.338], ["W", "4j", 0.5, 0, 0.1674], ["Cr", "2d", 0.5, 0, 0.5], ["Ir", "4h", 0, 0.2458, 0.5], ["Ir", "8l", 0, 0.2522, 0.1657]]}}, "run_times": {"relaxation_and_ground_state": ["The learned potential PET-OMat, first guess at the structure, which DFT may not use (12 atoms): 10 s on 4 vCPUs (AMD EPYC).", "r²SCAN single point, 2 runs (12 atoms): 15 s (288 k-points, light settings) and 16 s (48 k-points, spin-polarised) on 4 vCPUs (AMD EPYC).", "r²SCAN single point, 13 runs (spin-polarised): from 11 s (12 atoms, 384 k-points, light settings) to 89 s (24 atoms, 320 k-points) on 16 vCPUs (AMD EPYC), summing to 6.2 min.", "r²SCAN relaxation, 4 runs: from 17 s (12 atoms, 288 k-points, 5 steps) to 64 s (24 atoms, 120 k-points, spin-polarised, 4 steps) on 16 vCPUs (AMD EPYC), summing to 2.6 min.", "r²SCAN single point with band energies (24 atoms, 320 k-points, bands at 177 k-points, spin-polarised): 2.3 min on 16 vCPUs (AMD EPYC).", "r²SCAN single point with density of states (24 atoms, 64 k-points, 512-point k-mesh for the density of states, spin-polarised): 64 s on 16 vCPUs (AMD EPYC).", "r²SCAN+SOC single point with density of states (24 atoms, 64 k-points, 512-point k-mesh for the density of states): 3.3 min on 16 vCPUs (AMD EPYC).", "Together these used 4.2 vCPU-hours."]}}